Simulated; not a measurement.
{"formula": "SrCaCuGe3", "space_group": "Fmmm", "property": "electric field gradients and quadrupole couplings", "method": {"name": "r²SCAN", "program": "dft", "known_error": "In our tests on 74 crystals, 83 quadrupole couplings of various elements lay typically 10% from the measured ones, and within 25% four times in five, though small ones can be far off."}, "notes": ["The gradients are for atoms at rest. Vzz is the tensor's principal value of largest size. A coupling is the size of eQVzz/h, for the isotope's tabulated quadrupole moment Q (Stone, IAEA, INDC(NDS)-0833, 2021). A site's number counts its element's sites in the structure's order."], "caution": "Some of these results are doubtful; see the notes after them.", "structure": {"cell": {"a": 8.367, "b": 9.033, "c": 14.417}, "sites": [["Sr", "8h", 0, 0.245, 0], ["Ca", "8f", 0.25, 0.25, 0.25], ["Cu", "8i", 0, 0, 0.3334], ["Ge", "8i", 0, 0, 0.1726], ["Ge", "16n", 0.2441, 0, 0.4135]], "relaxed_in": "r²SCAN", "starting_structure": "a calculated one from the Open Quantum Materials Database"}, "values": {"sites": {"Sr": {"Vzz_1e21_V_per_m2": -0.6, "asymmetry": 0.69, "isotope": "87Sr", "quadrupole_coupling_size_MHz": 4.41, "highest_NQR_line_MHz": 0.706}, "Ca": {"Vzz_1e21_V_per_m2": -0.05, "asymmetry": 0.87, "isotope": "43Ca", "quadrupole_coupling_size_MHz": 0.05, "highest_NQR_line_MHz": 0.01}, "Cu": {"Vzz_1e21_V_per_m2": 4.13, "asymmetry": 0.02, "Vzz_axis": "along b", "isotope": "63Cu", "quadrupole_coupling_size_MHz": 22.0, "highest_NQR_line_MHz": 11.0}, "Ge1": {"Vzz_1e21_V_per_m2": 7.27, "asymmetry": 0.1, "isotope": "73Ge", "quadrupole_coupling_size_MHz": 34.5, "highest_NQR_line_MHz": 5.74}, "Ge2": {"Vzz_1e21_V_per_m2": 7.35, "asymmetry": 0.01, "isotope": "73Ge", "quadrupole_coupling_size_MHz": 34.8, "highest_NQR_line_MHz": 5.81}}}, "ground_state": {"method": "r²SCAN", "program": "dft", "energy_above_hull_meV_per_atom": 1, "magnetic_order": "none"}, "notes_on_the_results": {"notes": ["By Löwdin's projections, Cu's d orbitals hold 9.73 electrons, and dxy + dx²−y² − (dxz + dyz)/2 − dz² is −0.06, with z along the axis of Vzz. These counts move charge from anions to cations, so they compare only between sites with like neighbours, and to about 0.03 electron. A positive imbalance makes Vzz more positive, but uneven p orbitals, which aren't counted, often outweigh it.", "At Sr, Ca, Ge1 and Ge2, a coarser mesh of k-points may change the gradient by up to a quarter, or by 0.04 × 10²¹ V/m² where it is small.", "Where the asymmetry is near 1, Vzz's sign and axis say little."]}, "run_times": {"this_property": ["r²SCAN single point with electric field gradients, 2 runs (12 atoms): 13 s (360 k-points) and 14 s (720 k-points) on 16 vCPUs (AMD EPYC).", "r²SCAN single point (12 atoms, 360 k-points): 21 s on 16 vCPUs (AMD EPYC).", "Together these used 13 vCPU-minutes."]}}